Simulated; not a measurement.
{"kind": "the pinning of a ferroelectric domain wall by a point defect", "material": "HfO₂", "phase": "the polar orthorhombic phase (Pca2₁), with its long axis a, its polar and spacer layers of oxygen stacked along b, and its polar axis c. Its non-polar parent is taken as the cubic fluorite", "condition": "a bulk crystal strained across its polar axis, by −2% in both directions, with c relaxed, as in a film", "wall": "180° wall on (010), with the tetragonal pattern reversed and the polar layers in register, which is locally Pbca", "domains": "B is A under the operation (a,b,−c) about a cation's site of the cubic fluorite. The tetragonal pattern is the oxygen columns' alternating shift along a.", "route": "As the wall moves, the threefold oxygens pass through the cations' plane, into the next tetrahedron along c. A layer that is half switched shears towards the monoclinic phase, and isn't counted as a form of this wall.", "defect": "a vacancy of O, with a charge of +2", "site": "at (0.25, 0.75, 0.25) of the non-polar parent's cell. The oxygen's site has 3 cation neighbours in A and 3 in B", "method": "Plane-wave PAW DFT at 0 K, with no applied field and no zero-point energy, in our DFT code, whose builds are named with the runs below. The main method is r²SCAN+rVV10, on whose forces the structures were relaxed. The periodic cell has 168 sites and two walls, and is 34 Å long. Its vectors are held at the clean cell's, midway through a step. The defect repeats every 7.2 Å along the wall, one to 52 Å², and every energy is for that area. A uniform background balances its charge, with no correction. Its images make a charged sheet, whose field can attract a wall that is more polarisable than a domain. One wall was put at 4 places, 4.9 Å apart. At each, the defect began on its own site, wherever the switching had carried that, and its diffusion wasn't searched. Deep in a domain the defect lies 12.3 Å or more from either wall. Each time DFT relaxed it, the learned potential PET-MAD then relaxed 11 shaken copies, and DFT tried the lowest other forms that it found, and those from the wall's other places, if any. PET-MAD also relaxed up to 23 starts each time with one nearby oxygen moved by about 1 Å. DFT tried up to three low forms from those, and any like forms from the other places, short of a hop, which lowered none of the structures. Switching carries the defect along, and a wall that leaves it behind wasn't calculated. A wall's stated distance leaves out any slide or lean of under a fifth of a step. At its lowest place, the host's moves and any empty site count from a clean cell whose wall lies only about there, which can shift them by 0.1 Å or more. A climbing elastic band joins each place to the next. It began on the clean wall's path, and on another too where PET-MAD found a lower one from other orders of the moving rows. The values in r²SCAN, PBEsol, LDA and HSE06 are single points on the main method's structures, stretched to each one's own lattice, which tend to agree better than separate relaxations would. Our DFT code's energies are on a shifted 2×2×1 k-mesh, at a cutoff of 540 eV (510 in HSE06). Its search for lower electronic states was on for each of those points, which were closed shells, without spin.", "numerical_checks": "For 55 cases in AlN, GaN and ZnO, a cell of 1.5 or 2 times the area, with longer columns, changed 54 bindings by 0.012 eV on average (7% of their mean size, and 0.15 eV at most, though some under 0.04 eV rose by half or more), and one by 0.22 eV, or 46% (GaN's N vacancy with a charge of +3, which took another form in the wider cell). But the barrier through the defect, less the clean wall's, fell in 46 of the 47 that have one, on average by about 100% of its mean size, and in nine enough to change its sign. For three defects in PbTiO₃, at 2.25 times the area, those two changes were 27% and 87%. For six at HfO₂'s Pbca wall, at twice the area, they were 7% and 104%, and for a charged vacancy the second changed sign. At another of HfO₂'s (010) walls three bindings fell by 8 to 38%, most for a charged vacancy that had held the wall partway through a step. So barriers, and such bindings, hold only for the cell that is named. Other walls of fluorites, and the niobates, hadn't been compared so. In 16 cases VASP's bindings on the same structures differed by 4% on average. Three times as many shaken copies changed none of 15 defects in AlN, HfO₂ and PbTiO₃ by over 1 meV, but shakes can miss a lower form altogether. Only fluorites can have had such starts, and the method says if they did. ", "series": ["The 180° wall on (010), with the tetragonal pattern reversed and the polar layers in register, which is locally Pbca, moving so that the threefold oxygens pass through the cations' plane, into the next tetrahedron along c, in HfO₂, a bulk crystal strained across its polar axis, by −2% in both directions, with c relaxed, as in a film, with a defect at (0.25, 0.75, 0.25) of the non-polar parent's cell, in a supercell of 168 sites, changing the defect", "The 180° wall on (010), with the tetragonal pattern reversed and the polar layers in register, which is locally Pbca, moving so that the threefold oxygens pass through the cations' plane, into the next tetrahedron along c, in HfO₂, with a vacancy of O, with a charge of +2, at (0.25, 0.75, 0.25) of the non-polar parent's cell, changing the biaxial strain"], "lab_check": "No measured wall energy, barrier or binding energy was found for HfO₂ or ZrO₂, so these values are unchecked. Of the first twelve 180° walls calculated in Hf₀.₅Zr₀.₅O₂, the main method's lowest is the one that is locally Pbca, which is the one that has been imaged (PMC8814215). That is a weak test, since earlier calculations agree. A preprint's line scans find more La at two of HfO₂'s walls than in the domains (arXiv:2603.15041), and our mark, set beforehand, was that La paired with a vacancy binds by over 0.05 eV at more than half of the walls. It does so at four of the six that were calculated, one of them by only 0.07 eV, and the other two give no binding, since the vacancy hops. That too is weak, as it tests only a sign, and our rule for telling a hop was settled after those runs.", "frame": "The wall lies in the xy plane, with the domain A above it and B below, and a step moves it upwards, so that B grows. From the non-polar parent, A's cations are shifted against its anions towards +x, and B's towards −x, and at a 90° wall both towards +z as well. A row is a line of atoms along x.", "meanings": "The binding energy is how far the lowest of the wall's places lies below the defect deep in the domain that it prefers. It's about zero or negative for a defect that repels the wall. It's counted from the named site, and another may be far lower even in a domain. The highest climb is the largest rise from any place to a later one as the wall passes, where steps beyond those calculated are taken to have the clean barrier.", "binding_energy_eV": {"r²SCAN+rVV10": -0.004, "r²SCAN": -0.004, "PBEsol": -0.004, "LDA": -0.005, "HSE06": -0.003}, "energy_deep_in_B_less_that_deep_in_A_eV": {"r²SCAN+rVV10": 0.0, "r²SCAN": 0.0, "PBEsol": 0.0, "LDA": -0.001, "HSE06": -0.002}, "clean_wall's_barrier_eV": {"r²SCAN+rVV10": 0.739, "r²SCAN": 0.758, "PBEsol": 0.724, "LDA": 0.775, "HSE06": 0.831}, "barrier_of_the_step_through_the_defect_upwards_and_downwards_eV": {"r²SCAN+rVV10": [1.009, 0.907], "r²SCAN": [1.037, 0.94], "PBEsol": [0.977, 0.876], "LDA": [1.015, 0.904], "HSE06": [1.123, 1.028]}, "highest_climb_to_pass_the_defect_upwards_and_downwards_eV": {"r²SCAN+rVV10": [1.069, 1.069], "r²SCAN": [1.091, 1.091], "PBEsol": [1.028, 1.028], "LDA": [1.073, 1.073], "HSE06": [1.185, 1.187]}, "agreement": "Every method puts the defect's binding energy to the wall within 0.02 of zero. The methods agree on the sign of the barrier of the step through the defect, as the mean of its two directions, less the clean wall's, and span 24% of the largest value. The methods agree on the sign of the highest climb to pass the defect, in the harder direction, less the clean wall's barrier, and span 16% of the largest value.", "as_the_wall_passes": {"states": ["defect deep in A", "wall 7.4 Å below the defect", "top of band 1", "wall 2.5 Å below the defect", "top of band 2", "wall 2.4 Å above the defect", "top of band 3", "wall 7.4 Å above the defect", "defect deep in B"], "energies_eV": {"r²SCAN+rVV10": [0.0, 0.004, 0.861, 0.06, 1.069, 0.162, 1.031, 0.03, 0.0], "r²SCAN": [0.0, 0.003, 0.886, 0.054, 1.091, 0.151, 1.06, 0.029, 0.0], "PBEsol": [0.0, 0.004, 0.828, 0.05, 1.028, 0.152, 0.986, 0.029, 0.0], "LDA": [0.0, 0.004, 0.871, 0.057, 1.073, 0.169, 1.026, 0.031, -0.001], "HSE06": [0.0, 0.001, 0.957, 0.062, 1.185, 0.158, 1.141, 0.033, -0.002]}}, "in_r²SCAN+rVV10": {"clean_wall_energy_mJ_per_m2": -79, "single_domain": {"lattice_Å": {"a": 5.127, "b": 4.917, "c": 5.111}, "tensile_stress_GPa": {"a": -11.0, "b": -10.3, "c": 0.0}, "change_of_polarisation_as_the_wall_passes_by_Berry_phases_µC_per_cm2": 133.8}, "deep_in_A": {"a vacancy of O": {"distances_of_the_nearest_counter_ions_from_the_empty_site_Å": [2.25, 2.27, 2.32, 3.23]}, "furthest_move_of_a_host_atom": "O, by 0.39 Å"}, "deep_in_B": {"a vacancy of O": {"distances_of_the_nearest_counter_ions_from_the_empty_site_Å": [2.25, 2.27, 2.32, 3.23]}, "furthest_move_of_a_host_atom": "O, by 0.40 Å"}, "at_the_lowest_of_the_wall's_places": {"a vacancy of O": {"distances_of_the_nearest_counter_ions_from_the_empty_site_Å": [2.24, 2.27, 2.32, 3.24]}, "furthest_move_of_a_host_atom": "O, by 0.40 Å"}}, "from_the_last_filled_level_to_the_first_empty_one_on_the_k-mesh_deep_in_A_deep_in_B_and_at_the_lowest_place_eV": {"about": "The charged sheet bends the bands across this cell, which can narrow these by 1 eV or more, and in a squat cell its images can widen them. So they're neither the crystal's gap nor a lone defect's level.", "r²SCAN+rVV10": [3.2, 3.21, 3.19], "HSE06": [4.19, 4.2, 4.18], "with_the_walls_and_no_defect": {"r²SCAN+rVV10": 5.1, "HSE06": 6.25}}, "structure_in_r²SCAN+rVV10": {"about": "The atoms within 3.9 Å of the defect at the lowest of the wall's places, in Å from it.", "atoms": ["O 0.524 -0.722 1.932", "Hf -0.808 0.912 -1.883", "Hf 1.967 0.527 1.013", "O 0.141 2.223 -0.591", "Hf -0.810 -1.937 0.990", "O 0.528 -0.594 -2.466", "O -2.344 -1.114 -0.128", "O 0.082 -2.518 -0.687", "O 0.546 1.784 1.889", "O 2.580 -1.153 -0.055", "O -2.506 1.398 -0.725", "O -2.011 -0.608 2.282", "O 2.719 1.434 -0.619", "Hf 1.857 -2.025 -1.718", "O -2.040 -0.534 -2.662", "O -2.032 2.003 1.848", "Hf -0.758 0.792 3.240", "Hf -3.259 0.468 0.945", "Hf -0.710 3.334 0.945", "O 0.562 1.954 -3.074", "O 0.519 -3.370 1.885"]}, "run_times": ["r²SCAN+rVV10 relaxation of the unit cell in our DFT code, with starts or steps proposed by the learned potential PET-MAD, and its Berry phases, 2 runs (12 atoms): 73 to 84 s each on 8 vCPUs (AMD EPYC).", "r²SCAN+rVV10 relaxations and elastic bands of a clean wall in our DFT code, with starts or steps proposed by the learned potential PET-MAD and a rough term for long-range fields (84 atoms): 1,574 s on 16 vCPUs (Intel Xeon).", "r²SCAN+rVV10 single points in our DFT code, with a search for lower electronic states, 3 runs (84 to 168 atoms): 430 to 4,957 s each on 16 vCPUs (AMD EPYC, Intel Xeon).", "r²SCAN+rVV10 relaxations and elastic bands of the clean wall in the defect's cell, in our DFT code, with starts or steps proposed by the learned potential PET-MAD (168 atoms): 6,698 s on 16 vCPUs (Intel Xeon).", "r²SCAN+rVV10 relaxations of the defect with the wall at one place, in our DFT code, with starts or steps proposed by the learned potential PET-MAD, 6 runs (167 atoms): 354 to 1,019 s each on 16 vCPUs (AMD EPYC, Intel Xeon).", "r²SCAN+rVV10 relaxations in our DFT code, where the defect's forms at the wall's places differed, from each other's: 5 s on 16 vCPUs (AMD EPYC).", "a search by the learned potential PET-MAD for forms of the defect with one anion moved far, and r²SCAN+rVV10 relaxations in our DFT code of any low ones, 6 runs: 194 to 323 s each on 16 vCPUs (AMD EPYC, Intel Xeon).", "r²SCAN+rVV10 elastic bands of one step of the wall, in our DFT code, with starts or steps proposed by the learned potential PET-MAD, 3 runs (167 atoms): 1,042 to 1,667 s each on 16 vCPUs (AMD EPYC, Intel Xeon).", "r²SCAN relaxation of the unit cell in our DFT code, with starts or steps proposed by the learned potential PET-MAD, and its Berry phases, 2 runs (12 atoms): 61 to 83 s each on 8 vCPUs (AMD EPYC).", "r²SCAN single points in our DFT code, with a search for lower electronic states, 2 runs (167 to 168 atoms): 668 to 2,096 s each on 16 vCPUs (AMD EPYC, Intel Xeon).", "PBEsol relaxation of the unit cell in our DFT code, with starts or steps proposed by the learned potential PET-MAD, and its Berry phases, 2 runs (12 atoms): 63 to 74 s each on 8 vCPUs (AMD EPYC).", "PBEsol single points in our DFT code, with a search for lower electronic states, 2 runs (167 to 168 atoms): 288 to 348 s each on 16 vCPUs (AMD EPYC, Intel Xeon).", "LDA relaxation of the unit cell in our DFT code, with starts or steps proposed by the learned potential PET-MAD, and its Berry phases, 2 runs (12 atoms): 55 to 128 s each on 8 vCPUs (AMD EPYC).", "LDA single points in our DFT code, with a search for lower electronic states, 2 runs (167 to 168 atoms): 174 to 492 s each on 16 vCPUs (AMD EPYC).", "HSE06 relaxation of the unit cell in our DFT code, with starts or steps proposed by the learned potential PET-MAD, 2 runs (12 atoms): 63 to 91 s each on 8 vCPUs (AMD EPYC, Intel Xeon).", "HSE06 single points in our DFT code, with a search for lower electronic states, 2 runs (167 to 168 atoms): 5,855 to 11,645 s each on 16 vCPUs (AMD EPYC)."]}